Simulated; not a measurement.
{"film": "amorphous InGaZnO₄ of low density (5.53 g/cm³)", "defect": "one added H", "method": "Plane-wave PAW DFT in VASP 6.6.1, with the potentials In_d, Ga_d_GW, Zn, O and H, at 450 eV, in a periodic amorphous cell of about 72 metal atoms, made self-consistent at the one k-point (¼, ¼, ¼). Each run begins with a rough one in PBEsol, which in a charged cell gives a BRMIX warning, as it starts from neutral atoms. Every run is a single point at a structure that r²SCAN relaxed in our DFT code, in a cell that a learned potential had quenched. A defect's structure is a minimum from a search about one site. It needn't be the lowest there, nor its charge the stable one. The cell has one defect for about 100 O, and a uniform background cancels any charge. Its O are matched to the perfect film's by the least movement, which also names any vacant site, and a distance from the defect is from the nearest of that site and its H. r²SCAN and LAK are meta-GGAs, and HSE06 is a screened hybrid. A shift is a core electron's binding energy, as XPS sees it, less its element's mean in the perfect cell. An initial-state shift has no hole, and is that of the depth of r²SCAN's 1s level, for the metals too. A shift with the hole comes from the cost in total energy of taking an electron from one atom's O 1s, In 3d, Ga 2p or Zn 2p shell and out of the cell, while the valence electrons relax, without spin, and the atoms and the other core electrons are held. That cost less the 1s level's depth is set against its mean over eight O, or two atoms of that metal, drawn at random from the perfect cell, and the difference is added to the initial-state shift. A defect's cell is aligned with the perfect one on the levels of the half of the atoms that lie furthest from the defect. The atoms described are any hydroxyl's O, the nearest metal to any H on metal and, where electrons are trapped, the nearby metal or pair of metals whose spheres gain most s electrons in r²SCAN. Beside an H, those must also match the metals that hold the electrons in our DFT code. If that leaves no O or no metal, the most changed one is added, which is that within 4 Å whose 1s level the defect moves most, up or down. In, Ga and Zn count as bonded to O within 2.65, 2.35 and 2.5 Å, and to H within 2.45, 2.2 and 2.25, and H to O within 1.3.", "film's_making": "The film is modelled by 8 cubic, periodic and stoichiometric cells of 168 atoms, with no surface and no hydrogen of their own. A learned potential cooled each from a melt, at 10 K/ps from 1,900 to 700 K, in a swollen box that it then released, which left it less dense, with wider voids. r²SCAN relaxed the cells to zero pressure, though a cube keeps a shear stress of about 1 GPa, and aged them: it put a vacancy (neutral, and +2) or a proton at each O, or a hydride beside each metal atom, relaxed, undid that and relaxed again, and kept any form that was over 0.04 eV lower with no O–O or metal–metal bond. A wider search can still find lower ones. A sputtered or ALD film isn't made so, and its structure may differ.", "known_errors": "An initial-state shift can have the wrong sign beside a defect: in our first 450 or so defects, r²SCAN's hole added 0.4 to 1.0 eV at a hydroxyl, and took 0.3 to 1.0 eV from a metal with trapped electrons, 0.2 ± 0.1 from a hydride's metal and 0.1 ± 0.2 from an O beside a vacancy. Beside a charged defect that was alone, with no free carriers, the shifts would be roughly 0.2 eV higher for each positive charge and lower for each negative one, which can be 100% of them, and that isn't added. The few drawn atoms leave the zero of the shifts with a hole unsure by about 0.04 eV, or 8% of a shift of 0.5 eV. In five defects' cells, a cutoff of 600 eV or four k-points moved r²SCAN's shifts by at most 0.01 eV, or 2% of their mean size. Between gases, such shifts were within about 5% of those of PySCF with all electrons, though each metal had only two or three gases. No larger cell was tried, and no second code has repeated a film.", "lab_check": "Against hydroxyls' measured O 1s shifts in eight crystalline hydroxides and oxyhydroxides, r²SCAN's were 14% (0.16 eV) off on average, mostly too small, which passes our bar of 25%. LAK's and HSE06's were 12% off. In amorphous InGaZnO₄, ZnGa₂O₄ and ZnAl₂O₄, seven separations of O 1s from a metal's line, less the same in that metal's own oxide, were 92% (0.23 eV) off in r²SCAN, which misses that bar, though the sources themselves scatter by 0.1 to 0.3 eV. The shifts of metal–metal bonds in GaSe and InSe had the right sign and were 33% too small, but are too few for a test. No shift at a vacancy or a hydride was checked.", "series": "XPS shifts: added H atoms in amorphous InGaZnO₄ of low density (5.53 g/cm³)", "cell": {"name": "cell 4, site 114", "atoms_with_no_defect": "In24 Ga24 Zn24 O96", "side_Å": 13.16, "film's_density_g/cm³": 5.53}, "charge": "−1", "hydrogen_is": "H on metal", "atoms_within_4_Å_of_the_defect_or_described_below,_by_their_numbers_in_this_cell,_xyz_in_Å": "H 168: 0.00 0.00 0.00; Zn 57: -0.82 0.72 1.28; Zn 49: -0.66 -1.76 -0.13; Zn 66: 1.92 -0.55 -0.50; O 98: 1.30 -2.02 0.78; O 148: 1.37 0.62 -2.05; O 157: 0.47 2.39 0.83; O 119: -0.54 -1.56 -2.03; Ga 24: 1.16 2.22 -0.92; O 78: -2.15 -1.19 1.09; Zn 71: -0.75 0.25 -2.60; O 87: -0.15 -0.05 2.98; Zn 53: 1.52 -0.91 2.43; O 132: -0.51 2.36 -1.81; O 102: -2.55 1.54 0.81; O 114: 2.88 1.16 0.04; O 155: -2.68 0.75 -2.17; Zn 63: -3.59 -0.18 0.34; In 23: -2.47 2.46 -1.07; O 104: 2.83 -1.98 -1.54; O 84: -1.07 -3.57 0.83", "about_this_form": ["This form came from a search for H on metal, which usually isn't the lowest at this charge: in r²SCAN a hydroxyl beside a metal–metal bond is often lower."], "atoms": [{"line": "O 1s of atom 78", "is": "the most changed O within 4 Å", "neighbours_(and_how_many_O_each_metal_has)": "Ga at 1.80 Å (4 O), Zn at 1.91 Å (4 O), Zn at 2.01 Å (4 O), Zn at 2.33 Å (4 O)", "from_the_defect_Å": 2.69, "in_the_perfect_film": "Ga at 1.84 Å (4 O), Zn at 1.97 Å (4 O), Zn at 2.01 Å (4 O), Zn at 2.14 Å (4 O)", "moved_from_there_Å": 0.2, "initial-state_shift_in_r²SCAN_eV": -0.51, "of_which_the_change_from_the_perfect_film_eV": -0.59, "shift_with_the_hole_eV": {"r²SCAN": -0.39, "LAK": -0.43, "HSE06": -0.45}}, {"line": "Zn 2p of atom 57", "is": "the nearest metal to an H on metal", "neighbours": "O at 1.97, 1.98, 2.16 and 2.33 Å; H at 1.68 Å; nearest metal Zn at 2.85 Å", "from_the_defect_Å": 1.68, "in_the_perfect_film": "O at 1.91, 1.91, 2.14 and 2.20 Å; nearest metal Zn at 2.96 Å", "moved_from_there_Å": 0.36, "initial-state_shift_in_r²SCAN_eV": 0.03, "of_which_the_change_from_the_perfect_film_eV": -0.38, "shift_with_the_hole_eV": {"r²SCAN": -0.26, "LAK": -0.27, "HSE06": -0.31}}], "other_atoms_within_4_Å": {"columns": "the atom (and its neighbours), its distance from the defect in Å, its initial-state shift in r²SCAN, and the change in that from the perfect film, in eV", "rows": ["Zn 49 (4 O and 1 H, was 4 O) 1.88 -0.10 -0.11", "Zn 66 (4 O and 1 H, was 4 O) 2.06 0.14 -0.08", "O 98 (Zn5) 2.52 0.08 -0.31", "O 148 (InGaZn2) 2.55 -0.38 -0.23", "O 157 (Ga2Zn) 2.58 -0.41 -0.41", "O 119 (GaZn2) 2.62 -0.60 -0.22", "Ga 24 (5 O) 2.67 -0.22 -0.15", "Zn 71 (5 O) 2.72 -0.80 -0.10", "O 87 (In2Zn2) 2.98 -0.27 -0.22", "Zn 53 (4 O) 3.01 -0.06 -0.05", "O 132 (InGaZn2) 3.01 -0.64 -0.20", "O 102 (InGaZn2) 3.09 -0.20 -0.12", "O 114 (InGa2Zn) 3.11 -0.04 -0.04", "O 155 (InGaZn) 3.53 -0.73 -0.12", "Zn 63 (4 O) 3.61 -0.73 -0.19", "In 23 (5 O) 3.65 -0.41 -0.07", "O 104 (GaZn2) 3.78 -0.33 -0.14", "O 84 (InGaZn2) 3.82 -0.21 -0.17"]}, "initial-state_shifts_in_r²SCAN_of_the_cell's_96_O": {"mean_change_from_the_perfect_film_of_the_12_within_4_Å_eV": -0.23, "greatest_eV": {"here": 0.99, "at_the_same_sites_in_the_perfect_film": 0.95}, "number_over_+0.8_eV": {"here": 4, "at_the_same_sites_in_the_perfect_film": 4}}, "rough_addition_to_the_shifts_beside_the_defect_if_it_were_alone,_with_no_background_or_free_carriers,_as_a_point_charge_in_the_film's_calculated_static_permittivity_eV": -0.23, "mean_seconds_for_one_hole_on_16_vCPUs,_with_the_last_two_starting_from_r²SCAN's_orbitals": {"the start in PBEsol": 296, "r²SCAN": 428, "LAK": 416, "HSE06": 2508}, "run_times": ["r²SCAN ground state, with core levels and field gradients, in VASP, 2 runs (168 to 169 atoms): 605 to 801 s each on 16 vCPUs (AMD EPYC, Intel Xeon).", "single points with a core hole in r²SCAN, then LAK, then HSE06, in VASP, 2 runs (169 atoms): 2,309 to 4,992 s each on 16 vCPUs (AMD EPYC, Intel Xeon).", "LAK ground state, with core levels and field gradients, in VASP (169 atoms): 726 s on 16 vCPUs (Intel Xeon).", "HSE06 ground state, with core levels and field gradients, in VASP (169 atoms): 2,766 s on 16 vCPUs (Intel Xeon)."]}